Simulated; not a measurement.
{"formula": "YH2Br", "space_group": "R-3m", "property": "one free layer's structure and bands, and the energy to peel it off the crystal", "method": {"name": "r²SCAN+rVV10, with HSE06 for the gap that is marked so", "program": "dft", "known_error": "In our tests its exfoliation energies lay within the wide scatter of measurements for three crystals and 35% under the one measurement for a fourth, the gaps of 11 monolayers were on average a fifth narrower than tunnelling spectra give on a substrate (which itself narrows them), and the ionisation energies of three dichalcogenides were within 0.15 eV of the usual values on a substrate, so that with the narrow gaps their affinities came out 0.4 to 0.6 eV too large, while wide-gap BN's ionisation energy was 1.5 eV too small. Those tests were all without HSE06."}, "notes": ["The layer's values leave out spin–orbit coupling.", "The shortest contact between the crystal's layers is Br–Br.", "The layer was relaxed with about 14 Å of vacuum between its images, keeping its symmetry, and wasn't tested for distortions or unstable vibrations. Its cell is converged to about 0.3% by its stress, with any steps made between relaxations in fixed cells.", "The space group and the ground state are the bulk crystal's, as are the sizes of the errors in the later notes, though their warnings about the method hold for the layer too.", "The remaining notes are on the crystal's structure and ground state.", "The gap in r²SCAN+rVV10 is typically 20 to 30% too narrow, by our tests."], "caution": "Some of these results are doubtful; see the notes after them.", "structure": {"free_layer": {"layer_group_in_its_standard_setting": "p-3m1", "cell": {"a": 3.743, "b": 3.743, "gamma": 120.0}, "columns": ["element", "x", "y", "height_Å"], "atoms": [["Y", 0.6667, 0.3333, -1.6], ["Y", 0.3333, 0.6667, 1.6], ["H", 0.0, 0.0, -1.406], ["H", 0.3333, 0.6667, -0.617], ["H", 0.6667, 0.3333, 0.617], ["H", 0.0, 0.0, 1.406], ["Br", 0.3333, 0.6667, -3.538], ["Br", 0.6667, 0.3333, 3.538]], "relaxed_in": "r²SCAN+rVV10"}, "bulk_crystal": {"cell": {"a": 3.743, "c": 30.84}, "sites": [["Y", "6c", 0, 0, 0.1148], ["H", "6c", 0, 0, 0.1867], ["H", "6c", 0, 0, 0.4544], ["Br", "6c", 0, 0, 0.2814]], "relaxed_in": "r²SCAN+rVV10", "starting_structure": "a calculated one, made by putting other elements into a structure from the Materials Project or the Crystallography Open Database and relaxing it with the learned potential PET-OMat"}}, "values": {"exfoliation_energy_meV_per_Å2": 14.9, "exfoliation_energy_meV_per_atom": 23, "layer_band_gap_eV": 2.06, "layer_gap_is_direct": false, "layer_least_direct_gap_eV": 2.25, "layer_valence_top_at": "Γ", "layer_conduction_bottom_at": "a point 0.3 of the way from Γ to K", "layer_band_gap_hse06_eV": 2.5, "layer_ionisation_energy_eV": 5.41, "layer_electron_affinity_eV": 3.35, "layer_magnetic_order": "none", "layer_thickness_between_outermost_nuclei_Å": 7.08, "layer_strain_when_freed_percent": 0.0, "layer_spacing_in_the_crystal_Å": 10.28, "shortest_contact_between_layers_Å": 3.86}, "ground_state": {"method": "r²SCAN+rVV10", "program": "dft", "energy_above_hull_meV_per_atom": 0, "magnetic_order": "none"}, "notes_on_the_results": {"notes": ["Where the edges lie is less sure than the gap, since other valleys may come close.", "In HSE06, by the DFT code, at the same positions and without spin–orbit coupling, the layer's gap is 2.50 eV, indirect by 0.22 eV. The crystal's gap in HSE06 is 2.40 eV."]}, "run_times": {"this_property": ["r²SCAN+rVV10 single point, 6 runs (8 atoms): from 5 s (36 k-points, cell with vacuum) to 11 s (108 k-points) on 4 vCPUs (Intel Xeon), summing to 44 s.", "r²SCAN+rVV10 relaxation in a fixed cell, 2 runs (8 atoms, 2 steps): 9 s (36 k-points, cell with vacuum) and 12 s (108 k-points) on 4 vCPUs (Intel Xeon).", "r²SCAN+rVV10 single point with band energies, 3 runs (8 atoms, 36 k-points, cell with vacuum): from 9 s to 11 s (both of those: bands at 43 k-points) on 4 vCPUs (Intel Xeon), summing to 30 s.", "HSE06 single point with band energies, 2 runs (8 atoms): 14 s (36 k-points, bands at 3 k-points, cell with vacuum) and 18 s (100 k-points, bands at 2 k-points) on 16 vCPUs (Intel Xeon).", "Together these used 15 vCPU-minutes."]}}